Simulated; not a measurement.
{"formula": "SrNH", "space_group": "Pnma", "property": "band gap under pressure", "method": {"name": "r²SCAN, from cells of slightly less and more volume with the shape and atoms relaxed, at 0 K", "program": "dft", "known_error": "In our tests of r²SCAN on nine mostly stiff crystals without moments, the gap's dE/d ln V was on average 1.0 eV from the measured one and its dE/dP 7 meV per GPa, though a soft crystal's error per GPa can be many times that."}, "notes": ["The remaining notes are on the crystal's structure and ground state.", "The gap in r²SCAN is typically 20 to 30% too narrow, by our tests."], "caution": "The crystal's structure or ground state is in some doubt; see the notes after the results.", "values": {"gap_slope_with_pressure_meV_per_GPa": -44.4, "gap_slope_with_log_volume_eV": 2.34, "least_direct_gap_slope_with_log_volume_eV": 4.89, "hydrostatic_bulk_modulus_GPa": 52.7}, "structure": {"cell": {"a": 7.535, "b": 3.945, "c": 5.6}, "sites": [["Sr", "4c", 0.1472, 0.25, 0.1918], ["N", "4c", 0.1156, 0.25, 0.7371], ["H", "4c", 0.018, 0.25, 0.6084]], "relaxed_in": "r²SCAN", "starting_structure": "a calculated one from the Materials Project"}, "ground_state": {"method": "r²SCAN", "program": "dft", "energy_above_hull_meV_per_atom": 0, "band_gap_eV": 2.41, "magnetic_order": "none"}, "notes_on_the_results": {"notes": ["With 2% less and more volume (steps of 0.02 in ln V), and the shape and atoms relaxed, the pressure changes by +1.16 and −0.95 GPa, which is a bulk modulus of 52.7 GPa. Each 1% of volume changes a by 0.29%, b by 0.10% and c by 0.61%.", "The r²SCAN gap changes by −44 meV when squeezed and by +50 meV when stretched, so dE/d ln V is 2.34 eV and dE/dP is −44.4 meV per GPa.", "The least direct gap changes by −96 meV when squeezed and by +99 meV when stretched, so its dE/d ln V is 4.89 eV and its dE/dP is −92.8 meV per GPa.", "The remaining notes are on the crystal's structure and ground state.", "Learned potentials relaxed some other structures of this formula and put them higher, and DFT didn't calculate them, so one may still be lower."]}, "run_times": {"this_property": ["r²SCAN relaxation in a fixed cell, 8 runs (12 atoms, 240 k-points): from 7 s (2 steps) to 14 s (4 steps) on 16 vCPUs (AMD EPYC), summing to 82 s.", "r²SCAN single point with band energies, 3 runs (12 atoms, 48 k-points): from 14 s (bands at 58 k-points) to 15 s (bands at 59 k-points) on 4 vCPUs (AMD EPYC), summing to 44 s.", "Together these used 25 vCPU-minutes."]}}